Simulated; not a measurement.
{"formula": "Ba2SrRhO6", "space_group": "C2/m", "property": "surface energy and band edges", "of": {"face": "(1 1 -1)", "terminations": ["O, with 2 Ba at 0.23 Å beneath it as cut", "O, with SrRhO2 at 0.26 Å beneath it as cut"]}, "method": {"name": "r²SCAN on a slab, with HSE06 for the band edges that are marked so", "program": "dft", "known_error": "We haven't tested such a face's values against measurement."}, "notes": ["The slab was started in the crystal's magnetic order, and no other was tried at the face.", "The moments are sizes, for each element's outermost atoms, however deep those lie. Each is within a sphere whose radius is about 0.4 of its atom's shortest bond, so a change in that bond at the face changes the value by that alone.", "The cut breaks 19.3 Ba–O (2.73 to 3.33 Å), 2.8 Rh–O (1.93 Å) and 2.8 Sr–O (2.39 Å) bonds per nm², besides 2.8 Ba–O (3.41 Å) contacts, for the two new faces together.", "The slab's two sides differ, so its energy and stress are their means, and any pair of numbers is in the order of the terminations.", "The slab's atoms weren't shaken in DFT, so any distortion that orders the orbitals at the face may have been missed. In our tests with a U on six faces whose ions have a choice of orbitals, shaking lowered two surface energies, by 12 and 23%.", "The slab is bare and stoichiometric. A learned potential (PET-OMat) chose its cut and starting positions, from which r²SCAN relaxed it, with its middle held. A reconstruction may have been missed.", "The remaining notes are on the crystal's structure and ground state.", "r²SCAN can choose the wrong magnetic order, or give one to a crystal that really has none."], "caution": "The crystal's structure or ground state is in some doubt; see the notes after the results.", "structure": {"cell": {"a": 10.387, "b": 5.984, "c": 6.109, "beta": 125.04}, "sites": [["Ba", "4i", 0.2468, 0, 0.7417], ["Sr", "2a", 0, 0, 0], ["Rh", "2d", 0, 0.5, 0.5], ["O", "4i", 0.2793, 0, 0.2175], ["O", "8j", 0.0343, 0.2732, 0.3149]], "relaxed_in": "r²SCAN", "starting_structure": "a calculated one from the Alexandria database", "slab": {"atoms": 120, "thickness_A": 25.7, "surface_cell": {"a": 8.51, "b": 8.55, "gamma": 90.7}}}, "values": {"mean_surface_energy_J_per_m2": 0.84, "ionisation_energy_eV": null, "electron_affinity_eV": null, "mean_tensile_surface_stress_averaged_over_directions_N_per_m": 0.6, "outer_atoms_move_out_from_slab_middle_A": [{"O": -0.02}, {"O": -0.15}], "moment_within_spheres_of_topmost_atoms_μB": [{"Rh": 1.26}, {"Rh": 1.07}], "their_moment_within_spheres_in_the_crystal_μB": [{"Rh": 1.28}, {"Rh": 1.28}]}, "ground_state": {"method": "r²SCAN", "program": "dft", "energy_above_hull_meV_per_atom": 0, "magnetic_order": "antiferromagnetic"}, "notes_on_the_results": {"notes": ["Once relaxed, the slab seems to have an electric field inside, which tilts its levels from one face to the other. So its levels are unreliable, and aren't given as values.", "The remaining notes are on the crystal's structure and ground state.", "The crystal's relaxation began in space group P2_1/c with 20 atoms in the primitive cell, and ended within 0.03 Å of the higher symmetry of space group C2/m.", "In its magnetic order, a distortion shifts atoms by up to 0.01 Å, which is averaged out in the structure that is given.", "Without a U, the gap in r²SCAN of a compound with moments on an open d shell can be several times too narrow.", "The ground state leaves out spin–orbit coupling, which is strong on Rh, and can change or remove the moments, and with them the order and any gap."]}, "run_times": {"this_property": ["The learned potential PET-OMat, first guess at the structure, which DFT may not use (40 atoms): 13 s on 4 vCPUs (AMD EPYC).", "The learned potential PET-OMat, screening and relaxations of candidate slabs, 5 runs: from 12 s (at most 96 atoms) to 14 min (at most 200 atoms, 6 faces) on 16 vCPUs, summing to 24 min.", "r²SCAN single point, 15 runs (spin-polarised): from 41 s (40 atoms, 4×4×4 k-mesh) to 9.2 min (120 atoms, 16 k-points, cell with vacuum) on 16 vCPUs, summing to 56 min.", "r²SCAN single point (120 atoms, 49 k-points, spin-polarised, cell with vacuum): 13 min on 32 vCPUs (Intel Xeon).", "r²SCAN relaxation in a fixed cell, 6 runs (spin-polarised, cell with vacuum): from 3.1 min (80 atoms, 9 k-points, 6 steps) to 9.0 min (120 atoms, 9 k-points, 9 steps) on 16 vCPUs, summing to 30 min.", "r²SCAN single point with band energies, 5 runs (spin-polarised): from 13 s (20 atoms, 64 k-points, bands at 1 k-point) to 11 min (160 atoms, 9 k-points, bands at 14 k-points, cell with vacuum) on 16 vCPUs, summing to 28 min.", "HSE06 single point with band energies (20 atoms, 24 k-points, bands at 7 k-points, spin-polarised): 42 s on 16 vCPUs (AMD EPYC).", "HSE06 single point, 3 runs (4 k-points, spin-polarised, cell with vacuum): from 4.7 min (80 atoms) to 20 min (120 atoms) on 16 vCPUs (AMD EPYC), summing to 30 min.", "Together these used 52 vCPU-hours.", "These runs were for 3 cuts of its faces together."]}}